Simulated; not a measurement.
{"step": "Mo(CO)2(NO)* → Mo(CO)(NO)* + CO*", "face": "Mo(111)", "about": "Part of a network of reactions for the thermal atomic layer deposition of Mo on itself. The slab was cut from the crystal at rev-vdW-DF2's lattice (a = 3.149 Å), and is 9.7 Å thick, with its lowest 50% of atoms held. In rev-vdW-DF2 its surface energy is 8% above that of the lowest face that was tried, (110). In rev-vdW-DF2's tests of this slab with Cl, CO and an adatom, a finer k-mesh than the energies' moved an energy of adsorption by up to 0.03 eV (1.5%), a wider cell (where the site was the same) by 0.010 eV (0.6%), and more held layers by 0.06 eV (3.7%), where the percentages are of those energies' mean size.", "method": "Plane-wave PAW DFT in our DFT code. rev-vdW-DF2 made the structures and vibrations, from starts that learned potentials proposed, and r²SCAN+rVV10, optB88-vdW and RPBE are single points on those structures. optB88-vdW is close kin to rev-vdW-DF2, so their agreement shows little, and RPBE has no dispersion, so it binds large fragments too weakly. A star marks what is adsorbed. Each fragment is alone in its cell on a clean face, where a film that grows is crowded and rough. Energies are electronic, with no zero-point energy unless they say so. The slab is Mo84, with its lowest 42 atoms held, in a cell of 1.20 nm² by 25 Å, with a dipole correction. Its k-mesh is 2×2 shifted for structures and 3×3 shifted for energies, which are extrapolated from a Gaussian smearing of 0.2 eV. Each energy had a search for lower electronic states. rev-vdW-DF2's also tested for a magnet, and the other methods have spin only where it found one. Wavenumbers are with the slab held still, so by the reduced mass the stretch of a bond to one of its atoms is too low, by up to about half where that atom is much the lighter. Reactants and products are each at their lowest found, and apart, from runs that aren't among those timed here. Atoms count as bonded within 1.22 times the sum of their covalent radii plus 0.1 Å, and hollows of different stacking aren't told apart.", "search": "The learned potential PET-MAD began 18 scans and 40 guesses with the bonds half made, and refined the lowest, which it also tried at 24 other places. Another learned potential climbed from 32 copies of the lowest tops. DFT tried 3 of the lowest paths, and a lower one may exist. Moves between sites and conformers are taken to be faster than the step. One calculator jumped between all these structures, which is the likely cause of any warning on its trajectory's energy.", "known_errors": ["Against 15 barriers of small molecules on Ru, Rh, Ir and NiAl, derived from measurements (three are those of functionals that match molecular beams, one of them RPBE), the mean absolute error was 0.41 eV (46% of the mean size) in rev-vdW-DF2, 0.50 (55%) in r²SCAN+rVV10, 0.35 (39%) in optB88-vdW and 0.16 (18%) in RPBE. On average rev-vdW-DF2 put the 7 from the gas 0.56 eV (77%) too low, the 5 splittings on the surface 0.29 eV (31%) too low and the 3 recombinations 0.28 eV (22%) too high. In rev-vdW-DF2, 29 differences between them of over 0.2 eV (0.87 on average) were 58% off, and 86% had the right sign. So rev-vdW-DF2 missed our pass mark (0.2 eV and 25%, with differences under 50% off and 85% right in sign). RPBE met it. Trends between faces are barely tested. No measured case had a halogen, a precursor or a large ligand, or was on Mo or a silicide.", "In all 26 whole reactions that were checked against tabulated enthalpies (of metal halides, carbonyls and RuO₄), all four methods put the way from the gaseous precursor to the film too far uphill, by a mean 1.6 to 1.9 eV a molecule (47% to 57% of the mean size). Their spread doesn't show this error, and how it's shared among the steps is unknown.", "A random 162 steps were searched again on PET-MAD alone, about three times as hard and from another seed. In rev-vdW-DF2 its top was over 0.1 eV lower (about 14% of a typical barrier) in 24, and that much higher in 11. Only 10 of the lower ones were converged saddles that lead to the products, and those were at most 0.5 eV lower.", "As a test of the program alone, VASP made r²SCAN+rVV10 single points on the same structures for 1099 steps of smaller fragments without spin. Its barriers differed from our DFT code's by a mean 0.004 eV (0.6% of their mean size), and by at most 0.03."], "outcome": "The top is a saddle that was converged on DFT's forces, with a negative curvature along its mode. DFT relaxations from its two sides gave the structures before and after it. Those could stop at 0.05 eV/Å, so either may be a shelf and no true minimum.", "top_above_the_reactants_eV": {"rev-vdW-DF2": 0.06, "r²SCAN+rVV10": 0.09, "optB88-vdW": 0.05, "RPBE": -0.05, "range": "0.14 eV, of values near zero (0.04 eV without RPBE)"}, "reaction_energy_eV": {"rev-vdW-DF2": -0.15, "r²SCAN+rVV10": -0.08, "optB88-vdW": -0.11, "RPBE": -0.26, "range": "0.18 eV, 120% of their mean size (0.07 eV without RPBE)", "signs": "agree"}, "rates": {"about": "By transition-state theory, at kT/h over the highest in free energy of the top and the two sides, with no tunnelling, diffusion or count of equivalent paths. Where two fragments meet, a constant is per site, and is to be multiplied by both coverages. The adsorbate's atoms vibrate harmonically on a rigid slab, with imaginary modes and those under 50 cm⁻¹ raised to that, which understates the entropy of what is loosely bound.", "°C": [200, 300, 400], "forward": {"rev-vdW-DF2_zero_point_change_to_the_top_eV": -0.01, "rev-vdW-DF2_prefactor_over_the_top_at_300_°C_per_s": "6.9e+12", "log10_rate_constant_per_s": {"rev-vdW-DF2": [12.2, 12.4, 12.4], "r²SCAN+rVV10": [11.9, 12.1, 12.2], "optB88-vdW": [12.3, 12.5, 12.5], "RPBE": [13.0, 13.1, 13.1], "range": [1.1, 1.0, 0.9], "range_without_RPBE": [0.4, 0.4, 0.3]}}, "backward": {"rev-vdW-DF2_zero_point_change_to_the_top_eV": -0.01, "rev-vdW-DF2_prefactor_over_the_top_at_300_°C_per_s": "9.4e+12", "log10_rate_constant_per_s": {"rev-vdW-DF2": [10.8, 11.2, 11.5], "r²SCAN+rVV10": [11.3, 11.6, 11.8], "optB88-vdW": [11.4, 11.7, 11.9], "RPBE": [10.4, 11.0, 11.4], "range": [1.0, 0.7, 0.5], "range_without_RPBE": [0.6, 0.5, 0.4]}}}, "in_rev-vdW-DF2": {"apart": {"Mo(CO)2(NO)*": "Mo to 7 Mo; C to 2 Mo; O to 2 Mo (×3); C to 1 Mo; N to 2 Mo", "Mo(CO)(NO)*": "Mo to 7 Mo; C to 2 Mo; O to 2 Mo; N to 2 Mo", "CO*": "C to 4 Mo; O to 1 Mo"}, "along_the_path": {"before": {"eV_against_the_top_on_the_structures_mesh": -0.03, "parting_Mo1–C2_Å": 2.35, "bonded": "Mo to 7 Mo; C to 2 Mo (×2); O to 2 Mo (×2); N to 2 Mo"}, "top": {"eV_against_the_top_on_the_structures_mesh": 0.0, "parting_Mo1–C2_Å": 2.6, "bonded": "Mo to 7 Mo; C to 2 Mo (×2); O to 2 Mo (×2); N to 2 Mo"}, "after": {"eV_against_the_top_on_the_structures_mesh": -2.19, "parting_Mo1–C2_Å": 4.16, "bonded": "Mo to 7 Mo; C to 4 Mo; O to 1 Mo; C to 2 Mo; O to 2 Mo (×2); N to 2 Mo"}}, "at_the_top": {"bonds_to_the_slab_Å": {"Mo1–Mo(s)": [2.56, 2.72, 2.85, 2.92, 2.99, 3.01, 3.1], "C2–Mo(s)": [2.0, 2.35], "C4–Mo(s)": [2.21, 2.67], "O5–Mo(s)": [2.35, 2.36], "N6–Mo(s)": [2.04, 2.13], "O7–Mo(s)": [2.12, 2.21]}, "own_bonds_Å": {"Mo1–C2": 2.6, "C2–O3": 1.21, "Mo1–C4": 1.98, "C4–O5": 1.28, "Mo1–N6": 2.1, "N6–O7": 1.46}, "bader_charge_e": -2.6, "bader_charges_e": {"Mo1": 0.73, "C2": 0.31, "O3": -1.11, "C4": 0.04, "O5": -1.15, "N6": -0.71, "O7": -0.71}, "work_function_eV": {"clean": 4.27, "with_it": 4.76}, "d_band_centre_of_the_bonded_atoms_when_clean_eV": -0.15, "largest_move_of_a_slab_atom_Å": 0.31, "wavenumbers_cm-1": "39i 80 98 133 148 183 192 211 279 289 315 359 364 412 424 452 466 514 596 1293 1650", "structure_Å": "Mo1 0.00 0.00 0.98; C2 -2.57 -0.11 1.32; O3 -2.60 -0.59 2.42; C4 1.25 1.47 1.44; O5 2.06 2.45 1.55; N6 -0.12 -2.08 1.26; O7 0.94 -3.06 1.36; Mo(s) -0.11 0.02 -1.58; Mo(s) -2.63 0.52 -0.58; Mo(s) 0.77 -2.39 -0.65; Mo(s) 1.56 1.96 -0.69; Mo(s) -0.99 2.52 0.08; Mo(s) 2.52 -0.44 0.07; Mo(s) -1.90 -2.09 0.24; Mo(s) 3.23 3.87 0.07; Mo(s) 1.48 -4.80 0.09"}}, "notes": ["Past the top further bonds part, to give MoN(CO)* + CO* + O*, so the path doesn't end at the equation's products, and any backward rate follows only from detailed balance.", "In RPBE the top lies below the reactants or the products, so the barrier is only the rise to the higher of those."], "run_times": ["a search for a fragment's poses with the learned potential PET-MAD (91 atoms): 946 s on 16 vCPUs (AMD EPYC).", "a search for a step's saddles with the learned potential PET-MAD (91 atoms): 873 s on 16 vCPUs (Intel Xeon).", "rev-vdW-DF2 search for a saddle and its ends in our DFT code, with the learned potential PET-MAD choosing the steps (91 atoms): 3,667 s on 16 vCPUs (Intel Xeon).", "rev-vdW-DF2 relaxation of a slab in our DFT code (84 atoms): 71 s on 16 vCPUs (Intel Xeon).", "rev-vdW-DF2 single point on a slab in our DFT code, with a search for lower electronic states, 3 runs (84 to 91 atoms): 55 to 929 s each on 16 vCPUs (AMD EPYC, Intel Xeon).", "r²SCAN+rVV10 single point on a slab in our DFT code, with a search for lower electronic states, 2 runs (84 to 91 atoms): 183 to 686 s each on 16 vCPUs (AMD EPYC, Intel Xeon).", "optB88-vdW single point on a slab in our DFT code, with a search for lower electronic states, 2 runs (84 to 91 atoms): 81 to 266 s each on 16 vCPUs (Intel Xeon).", "RPBE single point on a slab in our DFT code, with a search for lower electronic states, 2 runs (84 to 91 atoms): 83 to 168 s each on 16 vCPUs (AMD EPYC, Intel Xeon).", "searches for saddles and their ends with a learned potential, and not DFT (91 atoms): 38 s on one shared H100.", "rev-vdW-DF2 force constants of an adsorbate by finite differences in our DFT code, 2 runs (91 atoms): 326 to 503 s each on 16 vCPUs (AMD EPYC)."]}